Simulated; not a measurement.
{"formula": "Pd3Au2Sn2", "space_group": "R-3m", "property": "orbital make-up of the electronic states", "method": {"name": "r²SCAN, with Löwdin's projections of the states", "program": "our DFT code", "known_error": "In our tests on 61 crystals, our DFT code and VASP agreed within 0.05 eV on a centre and 1 point on a share nine times in ten, but another choice of orbitals often changes a share by 10 to 60% of itself, and typically moves a centre by 0.1 eV, or by 0.3 for an early metal's d and 0.7 for a metal's p."}, "notes": ["Our DFT code projects the states on free atoms' orbitals, made orthogonal by Löwdin's method, and our own script averages over energy, so counts and shares are approximate.", "A shell's centre is the mean energy of the middle 80% of its filled states, over all its element's atoms, and its marks are the means around their 10% and 90% points. Its count includes its share of the bonds, so a formally empty shell has one too.", "Energies are from the Fermi level, and states are counted down to −12 eV, or −17 for Sn 5s and Sn 5p. A shell may have gaps between its marks, so its centre is a mean and needn't be a level. Weight in a distant band can pull a mark far out, and the centre too.", "Densities of states are of both spins, and are converged to about 5%, except beside narrow peaks and in dips. Those at the Fermi level are averaged over about 0.1 eV, so beside a steep edge they take in its tail.", "The rest of the states lies in shells that aren't named, such as most elements' outer s, or in no orbital, as between the atoms. Most metals' empty p shells aren't projected on, so their neighbours' counts and shares take in part of that weight.", "These states are calculated without spin–orbit coupling, which would split Au 5d and Sn 5p."], "values": {"filled_shells": {"Pd 4d": {"electrons_per_atom": 9.4, "centre_eV": -3.22, "lower_mark_eV": -5.3, "upper_mark_eV": -1.7}, "Au 5d": {"electrons_per_atom": 9.7, "centre_eV": -4.4, "lower_mark_eV": -5.8, "upper_mark_eV": -2.5}, "Sn 5s": {"electrons_per_atom": 1.4, "centre_eV": -7.94, "lower_mark_eV": -9.7, "upper_mark_eV": -1.8}, "Sn 5p": {"electrons_per_atom": 2.7, "centre_eV": -3.88, "lower_mark_eV": -6.4, "upper_mark_eV": -0.5}}, "states_at_the_fermi_level_per_eV_per_atom": 0.39, "mean_states_per_eV_per_atom_in_ranges_from_the_fermi_level": {"−1.5 to 0 eV": 0.44, "−0.3 to 0 eV": 0.39, "0 to 0.3 eV": 0.37, "0 to 1.5 eV": 0.29}, "shares_at_the_fermi_level_percent": {"Sn 5p": 39, "Pd 4d": 30, "Au 5d": 8, "Sn 5s": 7, "the rest": 16}, "states_at_the_fermi_level_per_eV_per_atom_of_its_element": {"Pd 4d": 0.27, "Au 5d": 0.11, "Sn 5s": 0.099, "Sn 5p": 0.53}}, "structure": {"cell": {"a": 4.53, "c": 21.079}, "sites": [["Pd", "3a", 0, 0, 0], ["Pd", "6c", 0, 0, 0.2699], ["Au", "6c", 0, 0, 0.1356], ["Sn", "6c", 0, 0, 0.4021]], "relaxed_in": "r²SCAN", "starting_structure": "a calculated one from the Alexandria database"}, "ground_state": {"method": "r²SCAN", "program": "our DFT code", "energy_above_hull_meV_per_atom": 65, "magnetic_order": "none"}, "notes_on_the_results": {"notes": ["Within 1.5 eV of the Fermi level the density of states, per eV and atom and averaged over about 0.1 eV, is highest (0.58) at −1.15 eV. Within 1.5 eV of the Fermi level it is lowest (0.22) at +1.00 eV.", "The remaining notes are on the crystal's structure and ground state.", "The crystal's relaxation began in space group C2/m with 7 atoms in the primitive cell, and ended within 0.03 Å of the higher symmetry of space group R-3m."]}, "run_times": {"this_property": ["Our DFT code, r²SCAN single point with density of states (7 atoms, 9×9×9 k-mesh, 17×17×17 k-mesh for the density of states): 76 s on 16 vCPUs (Intel Xeon)."]}}